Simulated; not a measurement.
{"formula": "Ti8CoAl2", "space_group": "Immm", "property": "Bader charges", "method": {"name": "r²SCAN, with Bader's analysis of the density", "program": "our DFT code", "known_error": "In our tests on over 100 crystals, our DFT code's and VASP's mean charges of an element differed by 0.01 e in the median, and by about 0.3 e at most, in perchlorates, where our DFT code's match a calculation with all the electrons."}, "notes": ["A Bader charge is not an oxidation state: in a salt it's usually smaller, and in an alloy it also counts how the atoms share the space.", "Our own script averages the atoms' charges, and gives any maximum of the density on a bond between two like atoms of a non-metal or metalloid to those atoms.", "Electrons between the atoms, as in an electride, count as an atom's unless the density has a maximum there.", "The remaining notes are on the crystal's structure and ground state.", "r²SCAN puts the magnetic metals Cr, Fe and Co too low in energy beside many of their compounds, so one that has been made can seem unstable, most of all where that element is among its competing phases.", "r²SCAN can give a metal moments that are too large, or that the real one lacks, and can choose the wrong order."], "structure": {"cell": {"a": 4.556, "b": 6.025, "c": 13.136}, "sites": [["Ti", "4g", 0, 0.2677, 0], ["Ti", "4i", 0, 0, 0.1784], ["Ti", "8l", 0, 0.234, 0.3697], ["Co", "2b", 0, 0.5, 0.5], ["Al", "4j", 0.5, 0, 0.3116]], "relaxed_in": "r²SCAN", "starting_structure": "a calculated one from the Alexandria database"}, "values": {"mean_charges_e": {"Ti": 0.66, "Co": -2.37, "Al": -1.46}, "mean_basin_volumes_Å3": {"Ti": 14.0, "Co": 22.4, "Al": 23.0}}, "ground_state": {"method": "r²SCAN", "program": "our DFT code", "energy_above_hull_meV_per_atom": 90, "magnetic_order": "antiferromagnetic"}, "run_times": {"this_property": ["Our DFT code, r²SCAN single point with Bader charges (22 atoms, 240 k-points, spin-polarised): 3.3 min on 16 vCPUs (Intel Xeon)."]}}